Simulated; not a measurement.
{"formula": "V2NiPd8", "space_group": "C2/m", "property": "electric field gradients and quadrupole couplings", "method": {"name": "r²SCAN", "program": "our DFT code", "known_error": "In our tests on 74 crystals, none a known magnet or with a U, 83 quadrupole couplings lay typically 10% from the measured ones, but small ones can be far off, and in four salts with nearly degenerate d orbitals Fe's Mössbauer splittings were mostly 1.6 to 3 times too large."}, "notes": ["The gradients are for atoms at rest. Vzz is the tensor's principal value of largest size. A coupling is the size of eQVzz/h, for the isotope's tabulated quadrupole moment Q (Stone, IAEA, INDC(NDS)-0833, 2021). A site's number counts its element's sites in the structure's order.", "The gradient at Ni is less sure than the known error says. In our repeats of gradients over 0.3 × 10²¹ V/m² that passed our other checks, our DFT code's and VASP's sizes differed by over a quarter at 17 of 48 sites of Ni and 12 of 44 of Ir, against 4% of all others.", "The gradients are those of the magnetic state, whose order, uneven filling of the orbitals or slight distortion can give a site a gradient or an asymmetry that the structure's symmetry forbids. Where it makes a site's atoms differ, the largest is given. An NQR line leaves out the hyperfine field of that order, which would split it.", "The remaining notes are on the crystal's structure and ground state.", "r²SCAN can give a metal moments that are too large, or that the real one lacks, and can choose the wrong order."], "caution": "Some of these results are doubtful; see the notes after them.", "structure": {"cell": {"a": 13.768, "b": 3.91, "c": 6.102, "beta": 105.75}, "sites": [["V", "4i", 0.2759, 0, 0.3551], ["Ni", "2a", 0, 0, 0], ["Pd", "4i", 0.0971, 0, 0.4566], ["Pd", "4i", 0.1791, 0, 0.9165], ["Pd", "4i", 0.3567, 0, 0.8033], ["Pd", "4i", 0.4554, 0, 0.2663]], "relaxed_in": "r²SCAN", "starting_structure": "a calculated one from the Alexandria database"}, "values": {"sites": {"V": {"Vzz_1e21_V_per_m2": 0.89, "asymmetry": 0.92, "Vzz_axis": "at 52° to its shortest bond (to Pd)", "isotope": "51V", "quadrupole_coupling_size_MHz": 1.12, "highest_NQR_line_MHz": 0.219}, "Ni": {"Vzz_1e21_V_per_m2": 4.03, "asymmetry": 0.08, "isotope": "61Ni", "quadrupole_coupling_size_MHz": 15.8, "highest_NQR_line_MHz": 7.91}, "Pd1": {"Vzz_1e21_V_per_m2": 4.26, "asymmetry": 0.46, "isotope": "105Pd", "quadrupole_coupling_size_MHz": 67.9, "highest_NQR_line_MHz": 19.6}, "Pd2": {"Vzz_1e21_V_per_m2": 3.68, "asymmetry": 0.47, "isotope": "105Pd", "quadrupole_coupling_size_MHz": 58.7, "highest_NQR_line_MHz": 17.0}, "Pd3": {"Vzz_1e21_V_per_m2": -5.2, "asymmetry": 0.98, "isotope": "105Pd", "quadrupole_coupling_size_MHz": 83.0, "highest_NQR_line_MHz": 22.0}, "Pd4": {"Vzz_1e21_V_per_m2": 3.82, "asymmetry": 0.29, "isotope": "105Pd", "quadrupole_coupling_size_MHz": 61.0, "highest_NQR_line_MHz": 18.0}}}, "ground_state": {"method": "r²SCAN", "program": "our DFT code", "energy_above_hull_meV_per_atom": 53, "magnetic_order": "ferrimagnetic"}, "notes_on_the_results": {"notes": ["By Löwdin's projections, V's d orbitals hold 3.69 electrons, and dxy + dx²−y² − (dxz + dyz)/2 − dz² is +0.03, with z along the axis of Vzz. These counts move charge from anions to cations, so they compare only between sites with like neighbours, and to about 0.03 electron. A positive imbalance makes Vzz more positive, but uneven p orbitals, which aren't counted, often outweigh it.", "The gradient at Pd1, Pd2, Pd3 and Pd4 is what is left of large parts that cancel. In our repeats of gradients over 0.3 × 10²¹ V/m² that passed our other checks, our DFT code's and VASP's sizes differed by over a quarter at 3 of 36 sites of Pd and 12 of 55 of Pt.", "At Ni, Pd1, Pd2, Pd3 and Pd4, a coarser mesh of k-points may change the gradient by up to a quarter, or by 0.04 × 10²¹ V/m² where it is small.", "Where the asymmetry is near 1, Vzz's sign and axis say little."]}, "run_times": {"this_property": ["Our DFT code, r²SCAN single point with electric field gradients, 2 runs (11 atoms, spin-polarised): 3.9 min (600 k-points) and 7.9 min (1,280 k-points) on 16 vCPUs (Intel Xeon).", "Our DFT code, r²SCAN single point (11 atoms, 600 k-points, spin-polarised): 4.6 min on 16 vCPUs (Intel Xeon).", "Together these used 4.4 vCPU-hours."]}}